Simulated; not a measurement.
{"formula": "Fe2CrI8", "space_group": "Cm", "property": "Bader charges", "method": {"name": "r²SCAN+U+rVV10 (U = 2.5 eV on Fe and 1 eV on Cr), with Bader's analysis of the density", "program": "our DFT code", "known_error": "In our tests on over 100 crystals, our DFT code's and VASP's mean charges of an element differed by 0.01 e in the median, and by about 0.3 e at most, in perchlorates, where our DFT code's match a calculation with all the electrons."}, "notes": ["Sites are numbered by element in the order of the structure's list, and are given only where an element's atoms differ by 0.05 e or more.", "A Bader charge is not an oxidation state: in a salt it's usually smaller, and in an alloy it also counts how the atoms share the space.", "Our own script averages the atoms' charges, and gives any maximum of the density on a bond between two like atoms of a non-metal or metalloid to those atoms.", "The values leave out spin–orbit coupling.", "The remaining notes are on the crystal's structure and ground state.", "In our tests on five chlorides and bromides, the gap in r²SCAN with a U was up to 1.5 eV too narrow.", "With spin–orbit coupling a gap in r²SCAN+U+rVV10 is usually too narrow, so it needn't be nearer the real one than the gap without.", "r²SCAN+U+rVV10 can choose the wrong magnetic order, or give one to a crystal that really has none.", "With a U, an order of the d orbitals can distort a crystal far more than it really does."], "caution": "The crystal's structure or ground state is in some doubt; see the notes after the results.", "structure": {"cell": {"a": 14.458, "b": 8.354, "c": 6.758, "beta": 90.71}, "sites": [["Fe", "2a", 0, 0, 0], ["Fe", "2a", 0.3363, 0, 0.2017], ["Cr", "2a", 0.166, 0, 0.5992], ["I", "2a", 0.33, 0, 0.8107], ["I", "2a", 0.5063, 0, 0.3078], ["I", "2a", 0.8328, 0, 0.9024], ["I", "2a", 0.9977, 0, 0.383], ["I", "4b", 0.0891, 0.2358, 0.8403], ["I", "4b", 0.2384, 0.2354, 0.3675]], "relaxed_in": "r²SCAN+U+rVV10 (U = 2.5 eV on Fe and 1 eV on Cr)", "starting_structure": "a calculated one from the Open Quantum Materials Database"}, "values": {"mean_charges_e": {"Fe": 1.07, "Cr": 1.23, "I": -0.42}, "charges_of_unlike_sites_e": {"Fe1": 1.13, "Fe2": 1.01, "I1": -0.46, "I2": -0.53, "I3": -0.35, "I4": -0.39, "I5": -0.38, "I6": -0.44}, "mean_basin_volumes_Å3": {"Fe": 14.8, "Cr": 11.9, "I": 45.7}}, "ground_state": {"method": "r²SCAN+U+rVV10", "program": "our DFT code", "energy_above_hull_meV_per_atom": 96, "magnetic_order": "antiferromagnetic"}, "notes_on_the_results": {"notes": ["The remaining notes are on the crystal's structure and ground state.", "The crystal's relaxation began in space group C2/m with 11 atoms in the primitive cell, and didn't keep that symmetry.", "The ground state's band edges weren't searched for again with spin–orbit coupling, so its gap with that may be too wide."]}, "run_times": {"this_property": ["Our DFT code, r²SCAN+U+rVV10 single point with Bader charges (22 atoms, 48 k-points, spin-polarised): 4.6 min on 16 vCPUs (Intel Xeon)."]}}